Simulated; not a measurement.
{"formula": "TaNi6Al", "space_group": "P4/mmm", "property": "electric field gradients and quadrupole couplings", "method": {"name": "r²SCAN", "program": "our DFT code", "known_error": "In our tests on 74 crystals, 83 quadrupole couplings of various elements lay typically 10% from the measured ones, and within 25% four times in five, though small ones can be far off."}, "notes": ["The gradients are for atoms at rest. Vzz is the tensor's principal value of largest size. A coupling is the size of eQVzz/h, for the isotope's tabulated quadrupole moment Q (Stone, IAEA, INDC(NDS)-0833, 2021). A site's number counts its element's sites in the structure's order.", "Spin–orbit coupling is left out, which can move the gradients at and beside Ta. In our tests it moved some heavy elements' by next to nothing, and Bi's in Bi₂Se₃ by over half."], "caution": "Some of these results are doubtful; see the notes after them.", "values": {"sites": {"Ta": {"Vzz_1e21_V_per_m2": 3.51, "asymmetry": 0.0, "isotope": "181Ta", "quadrupole_coupling_size_MHz": 269, "highest_NQR_line_MHz": 57.7}, "Ni1": {"Vzz_1e21_V_per_m2": -3.82, "asymmetry": 0.0, "isotope": "61Ni", "quadrupole_coupling_size_MHz": 15.0, "highest_NQR_line_MHz": 7.48}, "Ni2": {"Vzz_1e21_V_per_m2": -3.36, "asymmetry": 0.0, "isotope": "61Ni", "quadrupole_coupling_size_MHz": 13.2, "highest_NQR_line_MHz": 6.58}, "Ni3": {"Vzz_1e21_V_per_m2": -3.47, "asymmetry": 0.21, "isotope": "61Ni", "quadrupole_coupling_size_MHz": 13.6, "highest_NQR_line_MHz": 6.85}, "Al": {"Vzz_1e21_V_per_m2": -0.02}}}, "structure": {"cell": {"a": 3.594, "c": 7.097}, "sites": [["Ta", "1a", 0, 0, 0], ["Ni", "1c", 0.5, 0.5, 0], ["Ni", "1d", 0.5, 0.5, 0.5], ["Ni", "4i", 0, 0.5, 0.2542], ["Al", "1b", 0, 0, 0.5]], "relaxed_in": "r²SCAN", "starting_structure": "a guess, made by putting other elements into another crystal's structure, and relaxing or resizing it with learned potentials"}, "ground_state": {"method": "r²SCAN", "program": "our DFT code", "energy_above_hull_meV_per_atom": 0, "magnetic_order": "none"}, "notes_on_the_results": {"notes": ["By Löwdin's projections, Al's p orbital along the axis of Vzz holds 0.89 electrons, and the two across it 0.86 each on average. These counts move charge from anions to cations, so they compare only between sites with like neighbours, and to about 0.03 electron. In our tests an imbalance of under 0.2 electron followed the gradient poorly.", "The gradient at Ni1, Ni2 and Ni3 is less sure than the known error says. In our repeats of gradients over 0.3 × 10²¹ V/m² that passed our other checks, our DFT code's and VASP's sizes differed by over a quarter at 17 of 48 sites of Ni and 12 of 44 of Ir, against 4% of all others.", "At Ta, Ni1, Ni2 and Ni3, a coarser mesh of k-points may change the gradient by up to a quarter, or by 0.04 × 10²¹ V/m² where it is small.", "At Al the asymmetry comes out as 0.00, with Vzz along c, and 27Al's coupling and highest NQR line as 0.067 and 0.02 MHz. Only Vzz is given as a value, and it shows only that the gradient is near zero, since in a metal so small a one may be mostly the k-mesh's noise."]}, "run_times": {"this_property": ["Our DFT code, r²SCAN single point with electric field gradients (8 atoms, 4,096 k-points): 21 s on 16 vCPUs (AMD EPYC).", "Our DFT code, r²SCAN single point with electric field gradients (8 atoms, 1,944 k-points): 35 s on 4 vCPUs (AMD EPYC).", "Our DFT code, r²SCAN single point (8 atoms, 968 k-points): 26 s on 4 vCPUs (AMD EPYC).", "Together these used 9.7 vCPU-minutes."]}}